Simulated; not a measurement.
{"formula": "EuInF6", "space_group": "Fm-3m", "property": "magnetic ground state among collinear orders", "method": {"name": "r²SCAN", "program": "dft", "known_error": "On compounds whose moments are Eu's in our tests, it told rightly whether a magnet has a net moment or is an antiferromagnet in 40 of 65, gave a net moment to 25 of the 51 antiferromagnets, and gave moments to all 6 that have no magnetic order. Its competing phases and elements may have used any of our builds. Put on one zero, their energies agreed within 0.13 meV per atom in nine of ten, but about one magnetic run in fifty ended in another state."}, "notes": ["The moments are spins alone, and a site's is that within a sphere whose radius is about 0.4 of its atom's shortest bond.", "r²SCAN puts Eu's filled 4f levels too high, which narrows the gap of a compound of divalent Eu or closes it, and its volume can be 5% too small. It also binds trivalent Eu too weakly, by about 0.6 eV for each Eu atom beyond its usual error, in our test against measurement.", "Beside the open 4f shell of trivalent Ce, Eu or Yb, the gap in r²SCAN usually opens at the 4f levels, and was 4 to 8 times too narrow in our tests on five oxides."], "caution": "Some of these results are doubtful; see the notes after them.", "structure": {"cell": {"a": 8.604}, "sites": [["Eu", "4a", 0, 0, 0], ["In", "4b", 0.5, 0.5, 0.5], ["F", "24e", 0.2589, 0, 0]], "relaxed_in": "r²SCAN", "starting_structure": "a calculated one from the Alexandria database"}, "values": {"magnetic_order": "ferromagnetic", "kind_of_order_is_decided_in_this_method": false, "net_moment_μB_per_formula_unit": 6.0, "magnetisation_T": 0.44, "site_moments_μB": {"Eu": 5.87}, "list_of_orders_from_another_structure_or_filling": [{"order": "spins opposed in 1/3 of the Eu–Eu pairs at 6.04 Å", "energy_meV_per_magnetic_atom": 0.0}, {"order": "parallel spins", "energy_meV_per_magnetic_atom": 0}, {"order": "spins opposed in 2/3 of the Eu–Eu pairs at 6.04 Å", "energy_meV_per_magnetic_atom": 0.0}, {"order": "spins opposed in all of the Eu–Eu pairs at 6.04 Å", "energy_meV_per_magnetic_atom": 0.2}]}, "ground_state": {"method": "r²SCAN", "program": "dft", "energy_above_hull_meV_per_atom": 68}, "notes_on_the_results": {"notes": ["By their coarse meshes of k-points, the list's energies can be several meV off.", "The runs in the list of orders had another structure, spin state or filling of the orbitals than the ground state, so their energies don't measure the coupling of its spins.", "The lowest orders that were compared lie within 1 meV per magnetic atom of each other, so in this method the crystal would order only below about 10 K, if at all, unless other pairs of spins couple more strongly.", "Its Eu has a moment of about 6 μB, which marks it as trivalent, or nearly so. The real trivalent ion has no moment in its ground state, since its orbital moment, which is left out here, cancels its spin. r²SCAN also puts its one empty majority-spin 4f level at or just above the Fermi level, which closes any real gap or makes it far too narrow.", "The magnetic order is undecided, since the lowest states are too close to rank with confidence. One of them has opposed spins and no net moment, and the values are for another.", "This is the lowest state found from 11 collinear starts. The list's distances and energies, per Eu, are from rougher runs with fewer k-points, on one structure close to the final one. With the two compared states relaxed and with the full k-points, the best other state lies within 0.1 meV per Eu of it. The gap depends on the order: in r²SCAN and on the same k-points, another state, with opposed spins and no net moment, has a gap that is 0.07 eV wider.", "Parallel spins gain 387 meV per Eu on leaving the crystal's symmetry, under which the electrons share a degenerate level's orbitals equally. That comes from filling some of those orbitals rather than others, together with the distortion, and mostly from the filling if the atoms hardly move.", "Spin–orbit coupling, which the search of orders leaves out, splits an f shell's levels by itself, so the real crystal may gain nothing by distorting.", "A distortion to a lower symmetry strains the crystal by up to 1.6% and shifts atoms by up to 0.02 Å, which is averaged out in the structure that is given."]}}